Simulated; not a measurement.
{"formula": "C16H40CuN14", "space_group": "I4/m", "property": "band gap", "method": {"name": "HSE06, without phonons or spin–orbit coupling", "program": "dft", "known_error": "In our tests on 44 magnetic insulators of 3d metals, HSE06 missed the measured gap, mostly an edge of absorption, by 0.7 eV on average, and was usually too wide."}, "notes": ["The least direct gap is taken within one spin.", "Excitations within a partly filled d shell can absorb light far below this gap.", "Coordinates of k are in the reciprocal axes of the conventional cell.", "The remaining notes are on the crystal's structure and ground state.", "r²SCAN makes azides too stable beside N₂. So an azide can seem stable though the real one would release energy by giving off N₂.", "r²SCAN+rVV10 can choose the wrong magnetic order, or give one to a crystal that really has none."], "caution": "The crystal's structure or ground state is in some doubt; see the notes after the results.", "structure": {"cell": {"a": 10.243, "c": 11.731}, "sites": [["Cu", "2a", 0, 0, 0], ["C", "16i", 0.031, 0.3862, 0.328], ["C", "16i", 0.0622, 0.2593, 0.2683], ["N", "4d", 0, 0.5, 0.25], ["N", "8h", 0.0703, 0.8209, 0], ["N", "8h", 0.1845, 0.7979, 0], ["N", "8h", 0.2307, 0.294, 0], ["H", "16i", 0.019, 0.778, 0.2179], ["H", "16i", 0.0536, 0.6253, 0.3835], ["H", "16i", 0.0849, 0.1879, 0.3344], ["H", "16i", 0.081, 0.6126, 0.1196], ["H", "16i", 0.1471, 0.2674, 0.2126]], "relaxed_in": "r²SCAN+rVV10", "starting_structure": "a measured one from the Crystallography Open Database"}, "values": {"band_gap_eV": 2.65, "gap_type": "between opposite spins", "valence_top_at": "zone-boundary point k = (0, 0, 1)", "conduction_bottom_at": "zone-boundary point k = (0, 0, 1)", "least_direct_gap_eV": 3.22, "least_direct_gap_at": "zone-boundary point k = (0.5, 0.5, 0)", "sizes_of_the_largest_moments_within_atomic_spheres_μB": {"Cu": 0.62}}, "ground_state": {"method": "r²SCAN+rVV10", "program": "dft", "energy_above_hull_meV_per_atom": 238, "band_gap_eV": 1.16, "magnetic_order": "ferromagnetic", "kind_of_order_is_decided_in_this_method": false}, "notes_on_the_results": {"notes": ["The valence top is in the majority spin, and the conduction bottom in the other.", "The remaining notes are on the crystal's structure and ground state.", "Its volume ends 7% smaller than in the measured structure from which it began. The calculation leaves out thermal and zero-point expansion.", "The magnetic order is undecided, since the lowest states are too close to rank with confidence. The spins lie 9.3 Å or more apart and hardly couple, so they would be paramagnetic at all but the lowest temperatures."]}, "run_times": {"this_property": ["HSE06 single point with band energies (71 atoms, 16 k-points, bands at 2 k-points, spin-polarised): 50 s on 16 vCPUs (AMD EPYC)."]}}